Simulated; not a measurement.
{"material": "amorphous Ta₄₈Al₂₇Hf₂₅ oxide", "nominal_atomic_percent": {"Al": 8.7, "Hf": 8.05, "O": 67.79, "Ta": 15.46}, "how_its_cells_were_made": "The learned potential PET-MAD-S 1.6 cooled 6 melts of about 99 atoms (starting temperature 4100 to 4500 K) at 90 to 99 K/ps, with its pressure corrected to DFT's, to 45% of their starting temperature, and then to 300 K in a few ps. VASP, in r²SCAN+rVV10 without spin, then relaxed each glass's atoms and volume at 0 K. Springs kept the hot anions from pairing. So fast a quench leaves more disorder than a real glass has, and the composition may really crystallise or unmix.", "cell": "Number 6 of 6. One cell's values scatter about the glass's.", "atoms_in_the_cell": {"Al": 9, "Hf": 8, "O": 67, "Ta": 15}, "structure": {"method": "A learned potential's quench, last relaxed in r²SCAN+rVV10 by our DFT code.", "cubic_cell_side_angstrom": 11.059, "positions_angstrom": {"Al": [[3.87, 8.56, 6.68], [9.31, 9.02, 2.26], [3.84, 5.71, 8.05], [5.2, 10.22, 10.59], [2.32, 6.22, 5.2], [6.47, 8.2, 0.7], [9.02, 6.54, 0.93], [4.71, 5.35, 0.17], [0.92, 5.19, 7.68]], "Hf": [[1.28, 6.56, 2.12], [2.49, 10.12, 9.32], [3.55, 9.77, 2.07], [7.21, 9.26, 5.28], [9.22, 0.75, 4.49], [8.44, 1.77, 8.41], [1.95, 4.09, 10.42], [6.08, 8.28, 8.4]], "O": [[0.97, 11.03, 10.45], [8.53, 5.56, 10.63], [2.34, 0.73, 8.24], [4.88, 2.14, 2.91], [7.75, 8.46, 7.27], [9.11, 3.43, 1.47], [2.51, 5.54, 6.84], [5.65, 1.36, 5.77], [9.3, 5.29, 4.87], [2.53, 8.13, 2.21], [8.12, 2.92, 10.15], [10.96, 4.31, 6.6], [6.72, 6.39, 8.81], [5.46, 9.53, 1.3], [6.59, 9.04, 10.19], [0.67, 6.9, 5.02], [7.48, 1.27, 3.74], [5.82, 4.14, 10.36], [0.21, 4.92, 2.81], [2.06, 5.51, 0.76], [7.28, 3.71, 5.81], [1.33, 1.45, 5.72], [7.89, 7.59, 4.51], [10.75, 6.81, 0.53], [9.21, 1.88, 6.54], [10.0, 8.33, 6.01], [2.43, 9.28, 7.37], [10.95, 0.8, 3.22], [5.62, 6.74, 0.52], [2.9, 7.87, 5.42], [3.49, 2.96, 5.7], [3.57, 0.0, 3.83], [10.4, 7.77, 2.97], [4.28, 4.46, 1.65], [3.47, 10.33, 0.1], [9.71, 8.31, 9.23], [0.56, 7.02, 7.75], [5.51, 9.11, 6.44], [5.13, 4.32, 4.57], [2.65, 5.44, 3.67], [4.51, 9.73, 8.97], [0.62, 2.92, 0.35], [8.69, 4.33, 7.96], [8.56, 10.57, 6.04], [1.9, 11.0, 2.06], [5.12, 4.75, 7.42], [1.8, 3.57, 8.31], [0.05, 9.93, 7.44], [5.95, 10.03, 3.94], [10.56, 9.52, 1.16], [4.34, 7.34, 7.86], [8.67, 5.83, 2.5], [9.6, 2.87, 4.33], [9.62, 0.93, 0.67], [0.52, 5.3, 9.48], [3.58, 5.36, 9.76], [1.59, 8.35, 9.96], [6.61, 2.77, 8.22], [8.17, 8.09, 1.25], [8.8, 10.02, 3.56], [3.47, 2.7, 10.44], [2.29, 2.51, 3.31], [8.49, 10.89, 8.73], [4.29, 2.27, 7.87], [5.72, 0.85, 10.32], [1.11, 9.97, 4.82], [10.25, 2.1, 9.15]], "Ta": [[1.0, 8.71, 6.12], [9.2, 3.77, 6.15], [3.83, 3.79, 3.31], [0.27, 0.08, 1.04], [7.44, 4.78, 9.35], [5.46, 3.34, 6.29], [5.65, 0.84, 4.01], [9.69, 7.11, 4.58], [9.87, 2.57, 10.95], [5.1, 2.42, 9.61], [9.31, 9.53, 7.75], [1.74, 0.83, 3.95], [9.6, 4.28, 3.0], [0.17, 7.27, 9.66], [2.41, 2.2, 7.15]]}}, "density": {"method": "The volume that VASP's r²SCAN+rVV10 gave after the learned potential's quench.", "known_error": "It was 4% from the measured density (root mean square) in 45 oxide glasses and dense films.", "g_per_cm3": 6.7}, "thermal_conductivity": {"method": "Calculated by the harmonic theory of Allen and Feldman, in r²SCAN+rVV10 without spin, by our plane-wave PAW DFT code. That relaxed the cell's atoms again at its volume, to 0.003 eV/Å, and found its force constants by perturbation theory, at 500 eV and Γ. They were interpolated to 4×4×4 wavevectors, with the long-ranged forces of the Born charges. A mode's diffusivity sums its couplings to the others by the heat flux, and we gave that sum's delta function a Gaussian's standard deviation of 1.2 meV, which is four spacings of the lower half of the modes. The modes have Bose–Einstein statistics, and the structure is frozen at every temperature. Anharmonicity, the long free paths of sound waves, any electrons' heat and a film's interfaces are left out.", "known_error": "It usually reads low, and it failed its check on films. For about 55 bulk oxide glasses at room temperature, it gave a median 0.8 of the measured value, and 0.65 to 1.1 for eight in ten. About a quarter of those were measured as diffusivities, which we multiplied by our own heat capacities. For 19 oxide and nitride films the median was 0.8 too, but that range was 0.5 to 1.6, and it predicted the changes between one laboratory's films no better than assuming none. In–Zn and In–Ga–Zn oxides read 0.45 to 0.75, and no oxide of Hf or Zr could be checked. Other temperatures are nearly unchecked, and the cold values can be much lower still, as Si₃N₄'s was at 100 K.", "cautions": ["Some of these results are doubtful; see the notes after them."], "at_300_k_w_per_m_k": 0.669, "along_x_y_and_z_at_300_k_w_per_m_k": [0.64, 0.71, 0.657], "by_temperature_w_per_m_k": {"100 K": 0.34, "150 K": 0.461, "200 K": 0.55, "250 K": 0.618, "300 K": 0.669, "400 K": 0.737, "500 K": 0.777, "600 K": 0.803}, "notes_on_the_results": {"cautions": ["In this cell, some interpolated modes away from Γ are imaginary, and are left out."]}}, "dielectric_response": {"method": "Perturbation theory in r²SCAN+rVV10 by our DFT code, on a shifted 2×2×2 mesh, with the ions' part from the harmonic modes at Γ. One soft mode can dominate that part in a cell.", "known_error": "These weren't themselves checked against measurements. In 356 oxide cells both constants were a median 2% above those of a method in VASP, whose static constant erred by about 25% against measured oxides. That one was 1.6 to 1.8 times too high for five of nine films with much La or Zr, and only 0.4 to 0.6 of the four highest measured constants, those of Nb₂O₅, SrTa₂O₆, LaLuO₃ and a bismuth borate.", "electronic_dielectric_constant": 3.7, "static_dielectric_constant": 13.7, "mean_born_charges_e": {"Al": 2.98, "Hf": 5.03, "O": -2.24, "Ta": 5.52}}, "run_times": ["r²SCAN+rVV10 relaxation, perturbation theory with a field and Allen–Feldman sums in our DFT code (99 atoms): 604 s on 16 vCPUs (AMD EPYC)."]}